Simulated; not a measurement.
{"formula": "CaGe2O5", "space_group": "P-1", "property": "point defect", "of": {"defect": "interstitial O"}, "method": {"name": "HSE06 supercell at one k-point, with the atoms held where r²SCAN left them after a search in PBEsol, and corrected for its size", "program": "VASP 6.6.1, with our DFT code for the band gap and the permittivities, and pydefect 0.10.1 for the correction", "known_error": "This sort of defect wasn't checked systematically, but donors' levels deeper than 0.1 eV were 0.3 eV from measured ones on average, and anion vacancies' 0.5 eV."}, "notes": ["Charges from 0 to −2 were calculated, in a supercell of 80 atoms whose images lie 9.9 Å apart. There, at one mean-value k-point, away from Γ, VASP relaxed nine defect structures with PBEsol, and then, with r²SCAN, the best at each charge that the defect held. A relaxation stops, often at its first step in the second functional, once it is predicted to gain under 4 meV more in the first or 8 meV in the second, and that gain is counted. One that runs out of steps may have up to 50 meV left. The size correction (after Kumagai and Oba) uses a static permittivity of 10.7 to 12.1 by axis.", "Only its likeliest places were calculated, so a lower one may have been missed. Only the nearest neighbours are listed, so longer bonds may be left out.", "The remaining notes are on the crystal's structure and ground state.", "The gap in r²SCAN is typically 20 to 30% too narrow, by our tests."], "caution": "Some of these results are doubtful; see the notes after them.", "structure": {"cell": {"a": 5.424, "b": 5.536, "c": 6.882, "alpha": 105.19, "beta": 101.96, "gamma": 106.73}, "sites": [["Ca", "2i", 0.3387, 0.6807, 0.2308], ["Ge", "1a", 0, 0, 0], ["Ge", "1b", 0, 0, 0.5], ["Ge", "2i", 0.3113, 0.6807, 0.7421], ["O", "2i", 0.068, 0.9299, 0.2459], ["O", "2i", 0.0787, 0.6851, 0.8849], ["O", "2i", 0.2597, 0.3571, 0.5812], ["O", "2i", 0.3, 0.8867, 0.589], ["O", "2i", 0.3777, 0.2346, 0.0656]], "relaxed_in": "r²SCAN", "starting_structure": "a measured one from the Crystallography Open Database"}, "values": {"host_band_gap_eV": 4.62, "stable_charges": [0, -2], "further_charges_may_be_stable": true, "transition_levels": [{"charges": "0/-2", "above_valence_band_eV": 2.92, "below_conduction_band_eV": 1.7}]}, "ground_state": {"method": "r²SCAN", "program": "our DFT code", "energy_above_hull_meV_per_atom": 0, "magnetic_order": "none"}, "notes_on_the_results": {"notes": ["VASP then ran HSE06 on three of the defect's structures and on the perfect cell, with the atoms held. Those are the states that were stable in r²SCAN or might become so, and the hybrid hasn't tested any other charge. The valence-band top is the perfect cell's highest level, moved by r²SCAN's step from its k-point to the true top, and the gap of 4.6 eV is HSE06's by our DFT code.", "As the Fermi level rises through the gap, the defect's charge goes from 0 to −2. (0/−2) lies 2.92 eV above the valence-band top and 1.70 eV below the conduction-band bottom. It takes more than one electron at once, but there the charge −1 lies 0.01 eV higher, so near that a negative U isn't shown. No positive state was found to be stable in the gap.", "Counting from the valence-band top, the study from r²SCAN's energies, in the same gap, has (0/−1) at 2.77 eV; (−1/−2) at 2.99 eV.", "At a charge of −2, it has 2 Ge at 1.85 to 1.91 Å and 1 Ca at 2.16 Å, and one O atom has moved 1.0 Å away from it. At a charge of 0, it has 1 O at 1.54 Å.", "At a charge of 0, HSE06 leaves a force of 1.5 eV/Å, net of any in the perfect cell, on an atom, so that state might gain up to some tenths of an eV by relaxing.", "No run was made at a positive charge, since the search stops where PBEsol shows no level of the defect's own for more holes, so such a state isn't ruled out.", "HSE06 often makes so wide a gap too narrow, by a few tenths of an eV or, in the widest, by over 2 eV, so levels may lie further from one edge or both than is given, and one just inside the true gap may be missed.", "Another form of this crystal is 2 meV per atom lower, so this one may be unstable to a distortion that this supercell can't hold."]}, "run_times": {"this_property": ["Our DFT code, r²SCAN single point (16 atoms, 60 k-points): 7 s on 4 vCPUs (AMD EPYC).", "Our DFT code, HSE06 single point with band energies (16 atoms, 36 k-points, bands at 1 k-point): 27 s on 16 vCPUs (AMD EPYC).", "Our DFT code, r²SCAN single point with band energies (16 atoms, 120 k-points, bands at 4 k-points): 8 s on 16 vCPUs (AMD EPYC).", "Our DFT code, r²SCAN DFPT Γ-point phonons, permittivity and Born charges with their ground state (16 atoms, 60 k-points, 60-point k-mesh for the density and further k-points of its own for the field's response): 38 s on 16 vCPUs (AMD EPYC).", "pydefect, finite-size charge corrections, 8 runs: 2 to 3 s each on 4 vCPUs (AMD EPYC), summing to 22 s.", "Its runs, timed or not, include those on the perfect crystal, and the semilocal search for the defect's structures."]}}